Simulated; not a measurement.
{"formula": "LaPt4Ga", "space_group": "Cmmm", "property": "electric field gradients and quadrupole couplings", "method": {"name": "r²SCAN", "program": "dft", "known_error": "These runs use's own PAW data, which differ from the ground state's."}, "notes": ["The gradients are for atoms at rest. Vzz is the tensor's principal value of largest size. A coupling is the size of eQVzz/h, for the isotope's tabulated quadrupole moment Q (Stone, IAEA, INDC(NDS)-0833, 2021). A site's number counts its element's sites in the structure's order.", "Spin–orbit coupling is left out, which can move the gradients at and beside Pt. In our tests it moved some heavy elements' by next to nothing, and Bi's in Bi₂Se₃ by over half."], "caution": "Some of these results are doubtful; see the notes after them.", "structure": {"cell": {"a": 5.619, "b": 8.907, "c": 4.408}, "sites": [["La", "2a", 0, 0, 0], ["Pt", "4f", 0.25, 0.25, 0.5], ["Pt", "4i", 0, 0.3377, 0], ["Ga", "2c", 0.5, 0, 0.5]], "relaxed_in": "r²SCAN", "starting_structure": "a guess, made by putting other elements into another crystal's structure, and relaxing or resizing it with learned potentials"}, "values": {"sites": {"La": {"Vzz_1e21_V_per_m2": 15.9, "asymmetry": 0.3, "isotope": "139La", "quadrupole_coupling_size_MHz": 79.4, "highest_NQR_line_MHz": 16.9}, "Pt1": {"Vzz_1e21_V_per_m2": 21.6, "asymmetry": 0.16, "Vzz_axis": "at 52° to its shortest bond (to Ga)"}, "Pt2": {"Vzz_1e21_V_per_m2": -17.6, "asymmetry": 0.21, "Vzz_axis": "along c"}, "Ga": {"Vzz_1e21_V_per_m2": 6.75, "asymmetry": 0.76, "isotope": "69Ga", "quadrupole_coupling_size_MHz": 27.9, "highest_NQR_line_MHz": 15.3}}}, "ground_state": {"method": "r²SCAN", "program": "dft", "energy_above_hull_meV_per_atom": 0, "magnetic_order": "none"}, "notes_on_the_results": {"notes": ["By Löwdin's projections in the DFT code, Pt1's d orbitals hold 9.01 electrons, and dxy + dx²−y² − (dxz + dyz)/2 − dz² is −0.12, with z along the axis of Vzz; Pt2's d orbitals hold 9.02 electrons, and dxy + dx²−y² − (dxz + dyz)/2 − dz² is +0.14, with z along the axis of Vzz. These counts move charge from anions to cations, so they compare only between sites with like neighbours, and to about 0.03 electron. A positive imbalance makes Vzz more positive, but uneven p orbitals, which aren't counted, often outweigh it.", "The gradient at Pt1 and Pt2 is what is left of large parts that cancel.", "At La and Ga, a coarser mesh of k-points may change the gradient by up to a quarter, or by 0.04 × 10²¹ V/m² where it is small.", "We haven't compared a gradient at Pt1 and Pt2 with measurement, so the known error doesn't cover it."]}, "run_times": {"this_property": ["r²SCAN single point with electric field gradients (6 atoms, 3,510 k-points): 46 s on 4 vCPUs (Intel Xeon).", "r²SCAN single point with electric field gradients on a coarser k-mesh as a check (6 atoms, 1,728 k-points): 56 s on 4 vCPUs (Intel Xeon).", "r²SCAN single point (6 atoms, 768 k-points): 22 s on 4 vCPUs (AMD EPYC).", "Together these used 8.3 vCPU-minutes."]}}